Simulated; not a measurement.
{"formula": "Sr2GaSi3", "space_group": "Fmmm", "property": "Bader charges", "method": {"name": "r²SCAN, with Bader's analysis of the density", "program": "our DFT code", "known_error": "In our tests on over 100 crystals, our DFT code's and VASP's mean charges of an element differed by 0.01 e in the median, and by about 0.3 e at most, in perchlorates, where our DFT code's match a calculation with all the electrons."}, "notes": ["A Bader charge is not an oxidation state: in a salt it's usually smaller, and in an alloy it also counts how the atoms share the space.", "Our own script averages the atoms' charges, and gives any maximum of the density on a bond between two like atoms of a non-metal or metalloid to those atoms.", "Electrons between the atoms, as in an electride, count as an atom's unless the density has a maximum there."], "structure": {"cell": {"a": 8.243, "b": 9.431, "c": 14.284}, "sites": [["Sr", "8f", 0.25, 0.25, 0.25], ["Sr", "8h", 0, 0.2476, 0], ["Ga", "8i", 0, 0, 0.3335], ["Si", "8i", 0, 0, 0.1649], ["Si", "16n", 0.2474, 0, 0.0824]], "relaxed_in": "r²SCAN", "starting_structure": "a calculated one from the Alexandria database"}, "values": {"mean_charges_e": {"Sr": 1.31, "Ga": -0.46, "Si": -0.72}, "mean_basin_volumes_Å3": {"Sr": 19.7, "Ga": 23.5, "Si": 25.3}}, "ground_state": {"method": "r²SCAN", "program": "our DFT code", "energy_above_hull_meV_per_atom": 30, "magnetic_order": "none"}, "run_times": {"this_property": ["Our DFT code, r²SCAN single point with Bader charges (12 atoms, 360 k-points): 9 s on 16 vCPUs (AMD EPYC)."]}}